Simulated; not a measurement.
{"formula": "RbCeBr5", "space_group": "C2/c", "property": "refractive index and optical absorption", "method": {"name": "r²SCAN+rVV10 by independent particles, moved to HSE06's gap, without excitons, local fields, phonons or spin–orbit coupling", "program": "dft", "known_error": "In our tests on 54 crystals with direct gaps over 1.2 eV, it missed the refractive index measured below the gap by 3% on average, while Abbe numbers were about a quarter too high, and absorption near the edge was often only half the measured."}, "notes": ["r²SCAN+rVV10 misplaces the f levels of Ce, so the transitions from or to them are unreliable.", "The onsets share the error of HSE06's gap. In our three tests on gaps that end in an empty f level, HSE06 without spin–orbit coupling lay 0 to 1.1 eV above the measured optical gap.", "Coordinates of k are in the reciprocal axes of the conventional cell.", "The remaining notes are on the crystal's structure and ground state.", "r²SCAN leaves the 4f electron of trivalent Ce at the Fermi level, which can make an insulator a metal. A partly filled 4f shell has several states in r²SCAN, and a calculation can end in one that is up to 0.1 eV per atom above the lowest.", "The gap of a halide in r²SCAN+rVV10 is typically 25 to 35% too narrow, by our tests."], "caution": "Some of these results are doubtful; see the notes after them.", "structure": {"cell": {"a": 12.383, "b": 7.583, "c": 11.679, "beta": 114.46}, "sites": [["Rb", "4e", 0, 0.5059, 0.25], ["Ce", "4a", 0, 0, 0], ["Br", "4e", 0, 0.0331, 0.25], ["Br", "8f", 0.1233, 0.3115, 0.0435], ["Br", "8f", 0.2019, 0.1888, 0.6187]], "relaxed_in": "r²SCAN+rVV10", "starting_structure": "a calculated one from the Alexandria database"}, "values": {"refractive_index_at_long_wavelengths": 1.98, "electronic_permittivity": 3.94, "refractive_index_at_589_nm": 2.21, "refractive_index_at_589_nm_by_polarisation": {"at 10° from c": 2.08, "along b": 2.25, "nearly perpendicular to the bc plane": 2.29}, "birefringence_at_long_wavelengths": 0.148, "birefringence_at_589_nm": 0.214, "abbe_number": null, "onset_of_direct_absorption_at_1_per_μm_eV": 2.35, "onset_above_band_gap_eV": 0.05, "onset_of_direct_absorption_at_10_per_μm_eV": 2.56, "direct_absorption_at_589_nm_per_μm": 0, "efficiency_of_an_ideal_solar_cell_0.5_μm_thick_by_direct_absorption_percent": 15.3}, "ground_state": {"method": "r²SCAN+rVV10", "program": "dft", "energy_above_hull_meV_per_atom": 52, "magnetic_order": "none"}, "notes_on_the_results": {"notes": ["Every transition is moved up by 1.06 eV, which makes the least direct gap 2.32 eV, as in HSE06. That is also its band gap, to within 0.02 eV.", "The transition across r²SCAN+rVV10's least direct gap, at a point near k = (0.57, 0.36, −0.19), is forbidden or nearly so: its Kane energy 2|p|²/m is under 0.01 eV. No transition at that point up to 3.0 eV higher has a mean Kane energy of 1 eV.", "The polarisations' onsets lie close together: their spread, from where one reaches 1 per μm to where all do, is 0.04 eV.", "Up to 9 eV, the mean ε₂, smoothed by 0.1 eV, has peaks of 3.0 at 3.0 eV, 2.0 at 4.9 eV and 3.1 at 6.8 eV.", "The mean index rises by 0.3852 from 656 to 486 nm, for an Abbe number of 3.1, which doesn't count, since the crystal absorbs at or near those wavelengths.", "Sunlight (AM1.5G) offers 9.0 mA/cm² above the band gap of 2.30 eV, of which a film 500 nm thick on a mirror, with no reflection at its front, absorbs 8.3. With only the radiative loss of a perfect absorber with that gap, a film's efficiency would be 15.3%.", "Spin–orbit coupling, which is left out, narrows the least direct gap by 0.16 eV, and may move the onsets by as much.", "The remaining notes are on the crystal's structure and ground state.", "The crystal's relaxation moved far from the starting structure.", "Its Ce comes out tetravalent, with no moment, which is doubtful in a compound without N, O, F or Cl: in our tests Ce was trivalent in all 30 such compounds that had a gap and a measured structure, though most of their formulas ask for that. So the real crystal, if it exists, may have moments on Ce, and then a narrower gap or none, whatever the method's usual error."]}, "run_times": {"this_property": ["HSE06 single point with band energies (14 atoms, 30 k-points, bands at 5 k-points): 2.6 min on 32 vCPUs (Intel Xeon).", "r²SCAN+rVV10 single point with independent-particle optics (14 atoms, 48 k-points, 165 bands, k·p interpolation between the k-points): 74 s on 4 vCPUs (Intel Xeon).", "r²SCAN+rVV10 single point with independent-particle optics (14 atoms, 48 k-points, 1 k-point for the optics, 48 empty bands): 17 s on 16 vCPUs (AMD EPYC).", "Together these used 92 vCPU-minutes."]}}